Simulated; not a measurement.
{"formula": "C13H20O3", "space_group": "P-1", "property": "band gap", "method": {"name": "HSE06, without phonons or spin–orbit coupling, but for the values that name the coupling", "program": "dft", "known_error": "In our tests on crystals of molecules or rare-gas atoms, HSE06's gap was 2 to 4.6 eV narrower than our G₀W₀'s and 3.8 narrower than one measured band gap, though 0.3 above one edge of absorption."}, "notes": ["HSE06's band edges were sought on its k-mesh, at points where the ground state's bands lie at or near their edges, and where its own levels pointed to a narrower gap. So a place that symmetry doesn't fix is usually taken from those bands, and is only rough.", "Coordinates of k are in the reciprocal axes of the conventional cell."], "values": {"band_gap_eV": 5.11, "gap_type": "indirect", "valence_top_at": "Γ", "conduction_bottom_at": "zone-boundary point k = (0.5, 0, 0)", "least_direct_gap_eV": 5.17, "least_direct_gap_at": "near k = (0.22, −0.1, 0.13)", "band_gap_with_spin_orbit_eV": 5.11}, "structure": {"cell": {"a": 5.889, "b": 9.604, "c": 10.702, "alpha": 108.33, "beta": 103.81, "gamma": 91.85}, "sites": [["C", "2i", 0.0104, 0.0633, 0.3686], ["C", "2i", 0.0424, 0.6743, 0.1201], ["C", "2i", 0.0653, 0.0964, 0.7236], ["C", "2i", 0.1044, 0.1531, 0.294], ["C", "2i", 0.136, 0.8277, 0.2218], ["C", "2i", 0.1885, 0.3125, 0.3784], ["C", "2i", 0.2273, 0.925, 0.1519], ["C", "2i", 0.2747, 0.4029, 0.3037], ["C", "2i", 0.3119, 0.0848, 0.2379], ["C", "2i", 0.3316, 0.8136, 0.3396], ["C", "2i", 0.4011, 0.1725, 0.16], ["C", "2i", 0.4335, 0.5791, 0.8318], ["C", "2i", 0.4796, 0.3336, 0.2478], ["H", "2i", 0.0342, 0.846, 0.795], ["H", "2i", 0.0349, 0.3921, 0.8311], ["H", "2i", 0.0919, 0.3199, 0.9674], ["H", "2i", 0.1298, 0.1626, 0.6697], ["H", "2i", 0.1369, 0.886, 0.5969], ["H", "2i", 0.1462, 0.0692, 0.4603], ["H", "2i", 0.1297, 0.4028, 0.2177], ["H", "2i", 0.183, 0.6185, 0.082], ["H", "2i", 0.2113, 0.1004, 0.811], ["H", "2i", 0.2578, 0.7515, 0.3934], ["H", "2i", 0.2608, 0.1666, 0.07], ["H", "2i", 0.2733, 0.5627, 0.5863], ["H", "2i", 0.2923, 0.6322, 0.8716], ["H", "2i", 0.3334, 0.5164, 0.3714], ["H", "2i", 0.3667, 0.4662, 0.7651], ["H", "2i", 0.4137, 0.9202, 0.4138], ["H", "2i", 0.454, 0.0873, 0.3263], ["H", "2i", 0.4269, 0.425, 0.0819], ["H", "2i", 0.4696, 0.7545, 0.3015], ["H", "2i", 0.4523, 0.8758, 0.877], ["O", "2i", 0.1961, 0.362, 0.4996], ["O", "2i", 0.2201, 0.8794, 0.0311], ["O", "2i", 0.3316, 0.6661, 0.6399]], "relaxed_in": "r²SCAN+rVV10", "starting_structure": "a measured one from the Crystallography Open Database"}, "ground_state": {"method": "r²SCAN+rVV10", "program": "dft", "energy_above_hull_meV_per_atom": 110, "band_gap_eV": 3.79, "magnetic_order": "none"}, "notes_on_the_results": {"notes": ["Spin–orbit coupling doesn't change the gap in r²SCAN on this structure, and so is taken not to change HSE06's.", "The remaining notes are on the crystal's structure and ground state.", "Its volume ends 8% smaller than in the measured structure from which it began. The calculation leaves out thermal and zero-point expansion."]}, "run_times": {"this_property": ["HSE06 single point with band energies (72 atoms, 12 k-points, bands at 5 k-points): 29 s on 16 vCPUs (AMD EPYC).", "r²SCAN single point, 2 runs (72 atoms): 12 s (16 k-points) and 13 s (84 k-points) on 16 vCPUs (AMD EPYC).", "r²SCAN single point with band energies, 3 runs (72 atoms, 16 k-points): from 13 s (bands at 15 k-points) to 25 s (bands at 85 k-points) on 16 vCPUs (AMD EPYC), summing to 55 s.", "r²SCAN+SOC single point with band energies (72 atoms, 16 k-points, with a search for the band edges over many further k-points): 30 s on 16 vCPUs (Intel Xeon).", "Together these used 37 vCPU-minutes.", "Of these, the runs added for a study of the band edges with spin–orbit coupling (methods run: r²SCAN, r²SCAN+SOC) used 29 vCPU-minutes.", "A calculation may also rest on runs that weren't added for it."]}}